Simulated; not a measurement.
{"formula": "CsV(PO4)2", "space_group": "C2/m", "property": "refractive index and optical absorption", "method": {"name": "r²SCAN by independent particles, moved to HSE06's gap, without excitons, local fields, phonons or spin–orbit coupling", "program": "dft", "known_error": "In our tests on 54 crystals with direct gaps over 1.2 eV, it missed the refractive index measured below the gap by 3% on average, while Abbe numbers were about a quarter too high, and absorption near the edge was often only half the measured."}, "notes": ["The onsets share the error of HSE06's gap. In our tests on 25 oxides of early transition metals to which it gave 2 to 4 eV, HSE06 missed the measured gap, mostly an edge of absorption, by 0.4 eV on average, and was usually too wide.", "Coordinates of k are in the reciprocal axes of the conventional cell.", "The remaining notes are on the crystal's structure and ground state.", "The gap in r²SCAN is typically 20 to 30% too narrow, by our tests."], "structure": {"cell": {"a": 8.243, "b": 5.12, "c": 8.819, "beta": 94.97}, "sites": [["Cs", "2a", 0, 0, 0], ["V", "2c", 0, 0, 0.5], ["P", "4i", 0.3663, 0, 0.6807], ["O", "4i", 0.2173, 0, 0.5586], ["O", "4i", 0.3207, 0, 0.8395], ["O", "8j", 0.0299, 0.2572, 0.3537]], "relaxed_in": "r²SCAN", "starting_structure": "a calculated one, made by putting other elements into a structure from the Materials Project or the Crystallography Open Database and relaxing it with the learned potential PET-OMat"}, "values": {"refractive_index_at_long_wavelengths": 2.04, "electronic_permittivity": 4.17, "refractive_index_at_589_nm": 2.32, "refractive_index_at_589_nm_by_polarisation": {"at 17° from c": 2.2, "along b": 2.37, "at 22° from a": 2.38}, "birefringence_at_long_wavelengths": 0.122, "birefringence_at_589_nm": 0.178, "abbe_number": null, "onset_of_direct_absorption_at_1_per_μm_eV": 2.52, "onset_above_band_gap_eV": 0.24, "onset_of_direct_absorption_at_10_per_μm_eV": 2.7, "direct_absorption_at_589_nm_per_μm": 0, "efficiency_of_an_ideal_solar_cell_0.5_μm_thick_by_direct_absorption_percent": 12.0}, "ground_state": {"method": "r²SCAN", "program": "dft", "energy_above_hull_meV_per_atom": 43, "magnetic_order": "none"}, "notes_on_the_results": {"notes": ["Every transition is moved up by 0.96 eV, which makes the least direct gap 2.31 eV, as in HSE06. The band gap in HSE06 is 2.28 eV, and without phonons nothing is absorbed between the two.", "The transition across r²SCAN's least direct gap, at the zone-boundary point k = (1, 0, −0.5), is forbidden or nearly so: its Kane energy 2|p|²/m is under 0.01 eV. No transition at that point up to 3.0 eV higher has a mean Kane energy of 1 eV.", "Some polarisation reaches 1 per μm at 2.41 eV, and at 2.61 eV all of them do, a spread of 0.20 eV. The first polarisation lies at 15° from c and the last at 35° from a, 75° apart.", "Up to 9 eV, the mean ε₂, smoothed by 0.1 eV, has peaks of 6.4 at 3.3 eV, 1.8 at 5.2 eV, 1.7 at 6.0 eV and 2.3 at 7.2 eV.", "The mean index rises by 0.4810 from 656 to 486 nm, for an Abbe number of 2.7, which doesn't count, since the crystal absorbs at or near those wavelengths.", "Sunlight (AM1.5G) offers 9.2 mA/cm² above the band gap of 2.28 eV, of which a film 500 nm thick on a mirror, with no reflection at its front, absorbs 6.6. With only the radiative loss of a perfect absorber with that gap, a film's efficiency would be 12.0%.", "The remaining notes are on the crystal's structure and ground state.", "The crystal lies 43 meV per atom above another structure of this formula, one built by analogy with a form of CsNbP₂O₈, in space group P2_1/c."]}, "run_times": {"this_property": ["HSE06 single point with band energies (12 atoms, 108 k-points, bands at 4 k-points): 35 s on 16 vCPUs (Intel Xeon).", "r²SCAN single point with independent-particle optics (12 atoms, 96 k-points, 24-point k-mesh for the optics, 84 bands, k·p interpolation between the k-points): 56 s on 4 vCPUs (Intel Xeon).", "r²SCAN single point with independent-particle optics (12 atoms, 96 k-points, 1 k-point for the optics, 22 empty bands): 26 s on 4 vCPUs (Intel Xeon).", "Together these used 15 vCPU-minutes."]}}